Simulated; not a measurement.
{"formula": "SrPb3S4", "space_group": "Cmmm", "property": "relaxed structure and formation energy", "method": {"name": "r²SCAN+rVV10", "program": "dft"}, "notes": ["A learned potential took the relaxation's first steps, and DFT finished it. No distortion of lower symmetry was looked for, except any that an order of spins or orbitals brings, so the crystal may be unstable against one.", "The values with spin–orbit coupling rest on a further run, with no atom moved. All the others leave it out. In our tests on four compounds of Pb, formation energies lay 0.12 eV per atom below measured enthalpies on average without the coupling, and 0.03 below with it.", "The hull is built from a list of measured and predicted phases of these elements, in the same method. Most of those were relaxed by a learned potential and then loosely by DFT, which in a few left the potential's cell as it was.", "Without spin–orbit coupling, which lowers free atoms of Tl, Pb, Bi and Po, the cohesive energy is too high.", "A label such as Pb1 counts that element's sites, in the structure's order.", "The formation energy is relative to fcc Sr (ferromagnetic in r²SCAN+rVV10, unlike the real metal; the moments lower that metal by about 8 meV per Sr atom), fcc Pb and orthorhombic S₈.", "Its two gaps alone don't show whether spin–orbit coupling has inverted the bands.", "Without spin–orbit coupling, the gap in r²SCAN+rVV10 of a compound of Pb, Bi or Po can be far wider than the real one, as it is in PbTe and Bi₂Te₃.", "With spin–orbit coupling a gap in r²SCAN+rVV10 is usually too narrow, unless the bands are inverted, so it needn't be nearer the real one than the gap without."], "values": {"formation_energy_eV_per_atom": -1.121, "energy_above_hull_meV_per_atom": 10, "cohesive_energy_eV_per_atom": 4.07, "band_gap_eV": 0.97, "gap_is_direct": true, "least_direct_gap_eV": 0.97, "density_g_per_cm3": 6.55, "volume_Å3_per_atom": 26.54, "magnetic_order": "none", "formation_energy_with_spin_orbit_eV_per_atom": -1.028, "band_gap_with_spin_orbit_eV": 0.3, "least_direct_gap_with_spin_orbit_eV": 0.3, "dimensions_of_bonding": 3, "is_polar": false, "nearest_neighbours_Å": {"Sr–S": 2.97, "Pb–S": 2.98}, "neighbours": {"Sr": "6 S at 2.97 Å [SrS₆ octahedron]", "Pb1": "6 S at 2.99 Å [PbS₆ octahedron]", "Pb2": "6 S at 2.98 Å [PbS₆ octahedron]", "S1": "2 Sr at 2.97 Å and 4 Pb (2 at 2.98 and 2 at 2.99 Å)", "S2": "1 Sr at 2.97 Å and 5 Pb (4 at 2.98 and 1 at 2.99 Å)"}, "lowest_mixture_of_other_formulas": [{"formula": "PbS", "space_group": "Fm-3m", "share_of_atoms": 0.5, "formation_energy_eV_per_atom": -0.671, "structure_is_from": "the Materials Project"}, {"formula": "SrPbS2", "space_group": "P4/mmm", "share_of_atoms": 0.5, "formation_energy_eV_per_atom": -1.591, "structure_is_from": "OQMD"}], "energy_above_that_mixture_meV_per_atom": 10}, "structure": {"cell": {"a": 8.443, "b": 11.929, "c": 4.216}, "sites": [["Sr", "2a", 0, 0, 0], ["Pb", "2b", 0.5, 0, 0], ["Pb", "4f", 0.25, 0.25, 0.5], ["S", "4h", 0.2486, 0, 0.5], ["S", "4i", 0, 0.2493, 0]], "relaxed_in": "r²SCAN+rVV10", "before_relaxation": {"source": "a calculated one from the Alexandria database", "space_group": "Cmmm", "cell": {"a": 8.519, "b": 12.04, "c": 4.256}, "sites": [["Sr", "2a", 0, 0, 0], ["Pb", "2b", 0.5, 0, 0], ["Pb", "4f", 0.25, 0.25, 0.5], ["S", "4h", 0.2483, 0, 0.5], ["S", "4i", 0, 0.2491, 0]]}}, "notes_on_the_results": {"notes": ["Through its 6 S, Sr shares edges with 2 Sr and 10 Pb, and corners with 6 Pb. Through its 6 S, Pb1 shares edges with 2 Sr and 10 Pb, and corners with 6 Sr. Through its 6 S, Pb2 shares edges with 4 Sr and 8 Pb, and corners with 6 Pb (Pb–S–Pb 180°).", "Another structure of this formula, one from the Materials Project in space group R-3m, lies 4 meV per atom above the crystal, which counts as a tie, and has nearly the same volume.", "No moments survive from a start with parallel spins.", "The band gap is direct, at Γ. The conduction bands are as low at the zone-boundary point k = (0, 1, 0.5), to within 0.01 eV. Here k is in the reciprocal axes of the conventional cell."], "on_the_method": {"known_error": "On compounds with a large volume per atom in our tests, it missed measured formation enthalpies by 0.06 eV per atom and volumes by 1.7% on average. Its competing phases and elements may have used any of our builds. Put on one zero, their energies agreed within 0.13 meV per atom in nine of ten, but about one magnetic run in fifty ended in another state."}}, "run_times": {"relaxation_and_ground_state": ["The learned potential PET-MAD, first guess at the structure, which DFT may not use (8 atoms): 12 s on 4 vCPUs (AMD EPYC).", "r²SCAN+rVV10 single point, 2 runs (8 atoms, 54 k-points): 5 s (spin-polarised) and 8 s on 4 vCPUs.", "r²SCAN+rVV10 relaxation (8 atoms, 54 k-points, 5 steps): 7 s on 4 vCPUs (AMD EPYC).", "r²SCAN+rVV10 relaxation, 2 runs (8 atoms, 4 steps): 4 s (96 k-points) and 11 s (225 k-points) on 16 vCPUs.", "r²SCAN+rVV10 single point with band energies (8 atoms, 120 k-points, bands at 116 k-points): 7 s on 16 vCPUs (Intel Xeon).", "r²SCAN+rVV10 single point with band energies (8 atoms, 120 k-points, bands at 18 k-points): 11 s on 4 vCPUs (Intel Xeon).", "r²SCAN+rVV10+SOC single point with band energies, 2 runs (8 atoms, 54 k-points): 6 s (bands at 10 k-points) and 8 s (with a search for the band edges over many further k-points) on 16 vCPUs (AMD EPYC).", "Together these used 12 vCPU-minutes."]}}